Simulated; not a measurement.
{"property": "core-level binding energies and their shifts (XPS)", "surface": "bare RuAl(110)", "species": "ZnMe2 (dimethylzinc), after a reaction on the surface. It is split into CH3Zn (bonded to the surface's Ru) and CH3 (bonded to the surface's Al and Ru). Within the adsorbate 1 Zn–C bond opened.", "structure_from": "r²SCAN+rVV10 in our DFT code relaxed it, after a search with a learned potential. That search was for the whole adsorbate and met this product on the way, so other products may lie lower, and the barrier to it wasn't calculated. In that functional it lies at -2.27 eV from the clean slab and the free adsorbate.", "series": ["Core levels of the products of the adsorption of ZnMe2 on bare silicides and aluminides, changing the compound"], "slab": "The slab was cut from the bulk crystal, with 4 atomic layers. The lowest 2 are held at the bulk's places. Here its cell has 32 Ru, 32 Al, Zn, 2 C and 6 H in all, on 1.00 nm², which makes 1.00 of the added species per nm².", "definition": "A binding energy is the energy that takes one electron out of that atom's core shell, with the other electrons relaxed and the nuclei held, as in the main line of an X-ray photoelectron spectrum (XPS). It counts from the Fermi level. For a shift from a gas, the clean face's work function is added. A shift is this line less the other, so that a positive one is a higher binding energy. Its initial-state part is the change in the depth of the shell's Kohn–Sham level without a hole, and its final-state part is the rest, which is negative where the hole is better screened. Satellites, multiplets and vibrations are left out.", "method": "Plane-wave PAW DFT in VASP 6.6.1, in r²SCAN, RPBE and PBEsol, all on that one structure, with a cutoff of 450 eV, real-space projectors, Gaussian smearing of 0.15 eV, a Γ-centred 3×3 mesh, and the Coulomb kernel cut off across the vacuum. The PAW files are Ru, Al_GW, Zn, C and H. Each energy is the difference of two self-consistent total energies, with and without the hole (ΔSCF). The hole is spherical and has no spin, and the rest of the core is frozen. The runs have no spin. The electron goes to the Fermi level. Our own classical correction, for a charge and its mirror image with the calculated dipole, takes out the repulsion of the hole's periodic images. Charges are Bader's, from critic2, and count the hole's own. They're only a rough guide to a shift, since a hole makes its atom's basin swell, and the border between two atoms of one element moves easily. So a species' gain of Bader electrons overstates what the hole draws from the slab, most of all where its atom is bonded to the surface. A bond here is a distance within about 0.4 Å of the sum of two covalent radii.", "scale": "The calculation gives only differences, so each functional is made to match one measured line of each element, which no shift depends on: Zn 2p3/2 at 1021.8 eV from the Fermi level in zinc (as given by the X-Ray Data Booklet); C 1s at 290.84 eV in CH4 gas (as given by Wang and Chong, 2025); Ru 3d5/2 at 280 eV from the Fermi level in ruthenium (as given by the X-Ray Data Booklet); Al 2p3/2 at 72.7 eV from the Fermi level in aluminium (as given by Preobrajenski et al., 2021).", "known_errors": "Our lab check was on faces of metals, clean and with atoms or small molecules. r²SCAN missed 19 measured shifts of the substrate's own top atoms by 0.07 eV on average, or 20% of their mean size (RPBE by 0.06 eV and PBEsol by 0.06 eV), and by 0.1 at most, and had the right sign in 15 of the 15 of 0.2 eV or more. It missed 34 binding energies by 0.20 eV on average, or 0.05% (RPBE by 0.26 eV and PBEsol by 0.27 eV), and by 0.7 at most. In a change of those from one species or surface to another it missed by 0.29 eV, or 23% of the changes' mean size. That met our own marks. It had no case like this one, with such a species on this sort of substrate, so these values' errors may be larger. The scale of Zn, Ru and Al is set in a metallic crystal, and carries over to other materials less well. On such scales r²SCAN's binding energies of gases were off from measurements by -0.1 to +0.1 eV for Sn, -1.2 to -0.3 eV for Ti, -1.1 to -0.3 eV for Cr, +0.3 to +0.4 eV for Fe and +0.2 to +0.9 eV for Co (at most 0.3%), and no other element was tested. A distance between such a line and another element's has that error too, and shifts between like compounds should be surer. On the molecules by which we chose the PAW files, r²SCAN's shifts differed on average from those of all-electron PySCF, whose whole core relaxes, by 0.14 eV for Zn (6%; 3 molecules; 0.29 eV in the final-state part alone), 0.05 eV for C (1%; 10 molecules; 0.03 eV in the final-state part alone), 0.34 eV for Ru (5%; 3 molecules; 0.07 eV in the final-state part alone) and 0.15 eV for Al (6%; 6 molecules; 0.09 eV in the final-state part alone). In tests on Al, Cu or Ru, a line moved by 0.02 eV on average and 0.07 at most with the holes twice as far apart, at the same coverage (6 holes, in PBEsol); by 0.01 eV on average and 0.02 at most with a finer k-mesh (6 holes, in PBEsol); by 0.04 eV on average and 0.14 at most with a cutoff of 600 eV and exact projectors (6 holes, in r²SCAN). At the top of a tall species the holes' distance moved one by 0.11 eV. No thicker slab of a metal was tested. No shift of a surface species from a free molecule was checked against measurements, and such a one also has the error of the face's vacuum level. The lines are for this coverage, and include the field of the species in the other cells. In three PBEsol tests outside metals, a quarter of the coverage moved a line by 0.14 to 0.37 eV, or 14 to 27% of the species' change to the vacuum level. A line also depends on its structure: bonds 0.02 Å shorter moved one molecule's Hf 4f by 0.22 eV.", "substrate": {"about": "Its own lines are of a hole in a supercell of 128 atoms of the bulk crystal, at the slab's calculated lattice. The scales' crystals have lattices of their own, so even a pure metal's line can differ a little from the one that sets its scale.", "binding_energy_eV": {"Ru 3d5/2": {"r²SCAN": 278.67, "RPBE": 278.71, "PBEsol": 278.68}, "Al 2p3/2": {"r²SCAN": 71.62, "RPBE": 71.71, "PBEsol": 71.67}}, "clean_face's_work_function_eV": {"r²SCAN": 4.75, "RPBE": 4.58, "PBEsol": 4.8}, "work_function_with_the_species_in_r²SCAN_eV": 4.61}, "lines": [{"line": "Zn 2p3/2", "atom": "Zn1", "which_is": "Zn in CH3Zn, bonded to C, and to 2 Ru of the surface", "atoms_like_it_with_itself": 1, "bond_lengths_ang": {"C": [1.94], "surface Ru": [2.53, 2.54]}, "height_over_the_clean_face's_outermost_heavy_atom_ang": 2.0, "binding_energy_eV": {"r²SCAN": 1020.84, "RPBE": 1020.89, "PBEsol": 1020.89}, "shifts": [{"from": "free ZnMe2's Zn bonded to 2 C", "eV": {"r²SCAN": -3.1, "RPBE": -3.09, "PBEsol": -2.97}, "initial-state_part_in_r²SCAN_eV": 0.41, "final-state_part_in_r²SCAN_eV": -3.51}], "in_r²SCAN": {"bader_charge_without_and_with_the_hole_e": [0.42, 0.71], "species'_gain_of_bader_electrons_with_the_hole": 0.77, "correction_for_the_hole's_images_already_included_eV": -0.01}}, {"line": "C 1s", "atom": "C2", "which_is": "C in CH3, bonded to 3 H, and to 2 Ru and Al of the surface", "atoms_like_it_with_itself": 1, "bond_lengths_ang": {"H": [1.1, 1.12, 1.13], "surface Ru": [2.27, 2.27], "surface Al": [2.32]}, "height_over_the_clean_face's_outermost_heavy_atom_ang": 1.7, "binding_energy_eV": {"r²SCAN": 284.05, "RPBE": 284.1, "PBEsol": 284.16}, "shifts": [{"from": "free ZnMe2's C bonded to 3 H and Zn", "eV": {"r²SCAN": -0.77, "RPBE": -0.87, "PBEsol": -0.74}, "initial-state_part_in_r²SCAN_eV": 2.46, "final-state_part_in_r²SCAN_eV": -3.23}], "in_r²SCAN": {"bader_charge_without_and_with_the_hole_e": [-0.59, -1.27], "species'_gain_of_bader_electrons_with_the_hole": 0.66, "correction_for_the_hole's_images_already_included_eV": -0.01}}, {"line": "C 1s", "atom": "C3", "which_is": "C in CH3Zn, bonded to 3 H and Zn", "atoms_like_it_with_itself": 1, "bond_lengths_ang": {"H": [1.09, 1.09, 1.09], "Zn": [1.94]}, "height_over_the_clean_face's_outermost_heavy_atom_ang": 4.0, "binding_energy_eV": {"r²SCAN": 282.95, "RPBE": 283.07, "PBEsol": 283.08}, "shifts": [{"from": "free ZnMe2's C bonded to 3 H and Zn", "eV": {"r²SCAN": -1.86, "RPBE": -1.9, "PBEsol": -1.81}, "initial-state_part_in_r²SCAN_eV": 0.5, "final-state_part_in_r²SCAN_eV": -2.36}], "in_r²SCAN": {"bader_charge_without_and_with_the_hole_e": [-0.35, -1.15], "species'_gain_of_bader_electrons_with_the_hole": 0.67, "correction_for_the_hole's_images_already_included_eV": -0.18}}, {"line": "Ru 3d5/2", "atom": "Ru4", "which_is": "surface Ru bonded to 6 Al and 4 Ru, and to C of the species", "atoms_like_it_with_itself": 2, "bond_lengths_ang": {"Al": [2.55, 2.58, 2.6, 2.6, 2.62, 2.65], "Ru": [2.93, 2.98, 3.03, 3.04], "species C": [2.27]}, "height_over_the_clean_face's_outermost_heavy_atom_ang": 0.1, "binding_energy_eV": {"r²SCAN": 278.77, "RPBE": 278.79, "PBEsol": 278.78}, "shifts": [{"from": "the substrate's own line", "eV": {"r²SCAN": 0.1, "RPBE": 0.09, "PBEsol": 0.1}, "initial-state_part_in_r²SCAN_eV": 0.22, "final-state_part_in_r²SCAN_eV": -0.12}], "in_r²SCAN": {"bader_charge_without_and_with_the_hole_e": [-1.53, -1.4], "correction_for_the_hole's_images_already_included_eV": 0.0}}, {"line": "Al 2p3/2", "atom": "Al5", "which_is": "surface Al bonded to 6 Ru and 4 Al, and to C of the species", "atoms_like_it_with_itself": 1, "bond_lengths_ang": {"Ru": [2.56, 2.56, 2.59, 2.59, 2.61, 2.62], "Al": [2.92, 2.97, 2.97, 2.99], "species C": [2.32]}, "height_over_the_clean_face's_outermost_heavy_atom_ang": 0.0, "binding_energy_eV": {"r²SCAN": 72.31, "RPBE": 72.37, "PBEsol": 72.34}, "shifts": [{"from": "the substrate's own line", "eV": {"r²SCAN": 0.69, "RPBE": 0.66, "PBEsol": 0.67}, "initial-state_part_in_r²SCAN_eV": 0.76, "final-state_part_in_r²SCAN_eV": -0.07}], "in_r²SCAN": {"bader_charge_without_and_with_the_hole_e": [1.91, 0.51], "correction_for_the_hole's_images_already_included_eV": 0.0}}, {"line": "Ru 3d5/2", "atom": "Ru6", "which_is": "surface Ru bonded to 6 Al and 4 Ru, and to Zn of the species", "atoms_like_it_with_itself": 2, "bond_lengths_ang": {"Al": [2.56, 2.57, 2.57, 2.59, 2.6, 2.6], "Ru": [2.9, 2.97, 3.0, 3.1], "species Zn": [2.54]}, "height_over_the_clean_face's_outermost_heavy_atom_ang": 0.0, "binding_energy_eV": {"r²SCAN": 278.57, "RPBE": 278.6, "PBEsol": 278.59}, "shifts": [{"from": "the substrate's own line", "eV": {"r²SCAN": -0.1, "RPBE": -0.1, "PBEsol": -0.09}, "initial-state_part_in_r²SCAN_eV": -0.01, "final-state_part_in_r²SCAN_eV": -0.09}], "in_r²SCAN": {"bader_charge_without_and_with_the_hole_e": [-1.84, -1.67], "correction_for_the_hole's_images_already_included_eV": 0.0}}], "agreement_of_the_functionals": {"shifts_whose_sign_they_agree_on": 4, "shifts_whose_sign_they_disagree_on": 0, "other_shifts_within_0.1_eV_of_zero_in_one_or_more": 2, "their_mean_span": "0.07 eV, or 6% of the shifts' mean size"}, "clean_face's_top_atoms'_binding_energies_in_r²SCAN_eV": ["Ru bonded to 6 Al and 4 Ru, 0.0 Å deep: 278.53", "Al bonded to 6 Ru and 4 Al, 0.0 Å deep: 71.71", "Al bonded to 8 Ru and 6 Al, 2.1 Å deep: 71.68", "Ru bonded to 8 Al and 6 Ru, 2.1 Å deep: 278.81"], "structure": {"about": "In Å, with z along the outward normal. The atoms with lines are numbered, and the rest of the species and the slab's nearest atoms follow.", "cell_ang": [[11.907, 0.0, 0.0], [-5.954, 8.42, 0.0], [0.0, 0.0, 21.0]], "atoms": ["Zn1 0.00 0.00 0.00", "C2 0.01 -3.69 -0.30", "C3 0.03 -0.13 1.94", "Ru4 1.47 -4.29 -1.93", "Al5 0.01 -2.12 -2.02", "Ru6 1.56 -0.05 -2.01", "H 0.97 -0.57 2.27", "H -0.81 -0.74 2.29", "H -0.06 0.87 2.37", "H 0.90 -4.26 0.08", "H 0.01 -2.74 0.25", "H -0.87 -4.27 0.09", "Ru -1.46 -4.28 -1.93", "Ru -1.55 -0.05 -2.01", "Al 2.95 -6.37 -2.03", "Ru -1.48 -2.19 -4.11", "Ru 1.49 -2.19 -4.11", "Al 3.02 2.05 -2.03", "Al 2.99 -0.08 -4.14", "Al 2.97 -2.19 -2.02", "Al 0.01 -4.30 -4.08", "Al 0.01 -0.07 -4.10", "Al 0.00 2.03 -2.03", "Al 0.01 -6.44 -2.06", "Al 2.98 -4.28 -4.11", "Ru 4.46 -0.09 -2.03", "Ru 1.49 2.04 -4.12", "Al -2.96 -2.20 -2.02", "Ru 4.45 -4.29 -2.02", "Ru 1.50 -6.39 -4.13"]}, "run_times": ["the ground state of a slab in VASP, in PBEsol and then RPBE and then r²SCAN (73 atoms): 952 s on 16 vCPUs (AMD EPYC).", "a core hole of a slab in VASP, in PBEsol and then RPBE and then r²SCAN, 6 runs (73 atoms): 618 to 1,228 s each on 16 vCPUs (AMD EPYC, Intel Xeon)."]}